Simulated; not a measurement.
{"material": "P-3m1 Ta₂C(01-11) on Pm-3m Ti₃AlC(100)", "family": "joints between two conductors", "design": {"substrate": "Ti3AlC", "film": "Ta2C", "fit": 1}, "method": "One abrupt interface between two stoichiometric slabs in vacuum, at 0 K, with the film strained to the substrate. Indices are on the axes of each space group's standard setting. Each crystal was relaxed beforehand in r²SCAN+rVV10 in VASP. The learned potential PET-MAD ranked its faces and endings, and with D3 chose the arrangement, and but for magnetic metals and some other magnets set the film's thinning and inner displacements and each slab's far face, which DFT holds as they are. r²SCAN+rVV10 in our DFT code (PAW, 480 eV, dipole correction) relaxed up to 6 Å on each side of the interface, and the same atoms of each slab alone, for up to three pairs of endings. The values are those of the pair with the highest work of separation less the cost of its two cuts, which is the potential's less what the bare slabs gain in DFT.", "check_against_measurements": {"summary": "The works were compared with published values for 30 pairs. The 6 pairs of solid elements, whose values rest on estimated surface energies, were 0.27 J/m² off (root mean square), but the 24 of a metal on a carbide, nitride or boride, mostly measured as liquid drops and then raised by 28% (the median by which the solid metals' calculated surface energies exceed their liquids' measured surface tensions), were 1.3 J/m² too high on average, and their differences hardly beat predicting none (1.15 against 1.26 J/m²). The work functions of 41 faces, nearly all of elements, were 0.31 eV off, and 0.11 eV too low on average. Works between other compounds, and the distance, are unchecked. About a fifth of the library was added after this comparison: most of its magnets, ordered alloys and semimetals, every crystal of over 24 atoms, and those with Pr, Nd or a noble gas.", "properties": {"work of separation": {"bar": "missed, with an error in a change of 1.18 J/m², against a bar of 0.45 and 1.44 for predicting no change", "least_change_taken_as_resolved": "1.45 J/m²"}, "contact potential": {"bar": "missed, with an error in a change of 0.41 eV, against a bar of 0.30 and 0.82 for predicting no change", "least_change_taken_as_resolved": "0.45 eV"}}}, "warnings": ["Nothing tests how far the two crystals would react in time, or whether this interface could be grown. Other faces, endings or oxygen contents can give very different values."], "substrate": {"formula": "Ti3AlC", "space_group": "Pm-3m", "lattice_lengths_A": [4.163, 4.163, 4.163], "face": "(100)", "cells_in_the_ending": 1, "outer_planes_before_relaxing": "Ti₂C, TiAl at 2.1 Å", "on_the_relaxed_bare_face": "each element's outermost atom lies at a depth of 0.0 Å for C, 0.3 Å for Ti and 2.2 Å for Al", "bare_work_function_eV": 4.4}, "film": {"formula": "Ta2C", "space_group": "P-3m1", "lattice_lengths_A": [3.103, 3.103, 4.935], "face": "(01-11)", "cells_in_the_ending": 1, "outer_planes_before_relaxing": "TaC, Ta at 0.4 Å, TaC at 2.5 Å, Ta at 2.7 Å", "on_the_relaxed_bare_face": "each element's outermost atom lies at a depth of 0.0 Å for C and 0.1 Å for Ta", "note": "The lattice lengths are the unstrained crystal's, and the bare levels the strained film's.", "bare_work_function_eV": 4.52}, "fit": "3 cells of Ta₂C(01-11) on 3 of Ti₃AlC(100), with [11-2-3] along [011], in 52.0 Å² and 90 atoms; the film is strained by +2.5% and −3.0% in the plane and +0.1% along its normal", "values": {"work_of_separation_J_per_m2": 4.26, "shortest_distance_across_A": 2.17, "contact_potential_eV": 0.11}, "standard_errors": {}, "definitions": {"work_of_separation_J_per_m2": "The energy to part the interface into two relaxed slabs, with the film still strained.", "shortest_distance_across_A": "The shortest distance between an atom of the substrate and one of the film.", "contact_potential_eV": "The film's work function less the substrate's, on the bare faces that join."}, "search": ["the learned potential PET-MAD, with D3's dispersion, relaxed 32 placings of 2 pairs of endings, and has a work of separation of 4.72 J/m² for this one", "Ti₃AlC ends, before relaxing and in one cell of its face, in Ti₂C, TiAl at 2.1 Å", "Ta₂C ends, before relaxing and in one cell of its face, in TaC, Ta at 0.4 Å, TaC at 2.5 Å, Ta at 2.7 Å"], "other_endings": ["in the same DFT with Ti₃AlC ending in TiAl, Ti₂C at 2.1 Å, which ranks 0.58 J/m² behind: contact potential +0.73 eV and work of separation 3.68 J/m², with a bare work function of 3.79 eV for Ti₃AlC and C–Al nearest across (its joined cell's furthest atom, of Ti, moved 0.43 Å)"], "bonding": "shortest distance across 2.17 Å (C–Ti, the film's atom first); contacts within 1.17 times their covalent radii and 0.7 Å of both atoms' shortest: C–Ti 5.8 per nm² at 2.17–2.24 Å, Ta–C 9.6 per nm² at 2.18–2.72 Å, Ta–Ti 17.3 per nm² at 2.67–3.11 Å", "structure": {"cell_A": [[4.163, 4.163, 0.0], [-8.326, 4.163, 0.0], [0.0, 0.0, 35.84]], "symbols": "Ti Al Ti Ti C Ti Al Ti Ti C Ti Al Ti Ti C Ti Al Ti Ti C Ti Al Ti Ti C Ti Al Ti Ti C Ti Al Ti Ti C Ti Al Ti Ti C Ti Al Ti Ti C Ta C Ta Ta C Ta Ta C Ta Ta C Ta Ta C Ta Ta C Ta Ta C Ta Ta C Ta Ta C Ta Ta C Ta Ta C Ta Ta C Ta Ta C Ta Ta C Ta Ta C Ta", "substrate_atoms": 45, "positions_from_the_learned_potential_A": [[-2.08, 6.25, 6.88], [-4.16, 4.17, 6.96], [-4.16, 6.24, 8.9], [-2.08, 4.16, 8.9], [-2.08, 6.24, 8.89], [-2.08, 6.25, 10.97], [-4.16, 4.17, 10.97], [-4.17, 6.24, 13.03], [-2.1, 4.15, 13.05], [-2.09, 6.23, 13.02], [-2.04, 6.2, 15.08], [-4.24, 4.11, 15.05], [-4.19, 6.27, 16.88], [-2.48, 4.09, 17.08], [-2.17, 6.2, 17.13], [2.08, 2.08, 6.88], [-8.32, 4.17, 6.96], [0.0, 2.08, 8.9], [-6.24, 4.16, 8.9], [-6.24, 6.24, 8.89], [-6.24, 6.25, 10.97], [0.0, 0.0, 10.97], [-0.0, 2.11, 13.03], [-6.24, 4.16, 13.02], [2.08, 2.1, 13.02], [2.05, 2.11, 15.08], [-8.25, 4.22, 15.03], [0.13, 2.5, 17.29], [-6.23, 4.18, 17.24], [-6.18, 6.29, 17.17], [-2.08, 2.08, 6.88], [0.0, 4.17, 6.96], [0.0, 6.24, 8.9], [2.08, 4.16, 8.9], [-2.08, 2.08, 8.89], [-2.08, 2.08, 10.97], [0.0, 4.17, 10.97], [-0.0, 6.22, 13.01], [2.1, 4.18, 13.06], [-2.08, 2.08, 13.06], [-2.11, 2.11, 15.16], [-0.0, 4.19, 15.13], [-0.13, 5.89, 17.38], [2.37, 4.22, 16.99], [-1.91, 1.91, 17.91], [-5.24, 4.55, 28.91], [-1.67, 6.67, 28.96], [-2.29, 4.63, 28.66], [-1.55, 6.77, 26.64], [-2.2, 4.68, 26.54], [-4.25, 5.38, 26.37], [-2.0, 4.78, 24.35], [-4.04, 5.46, 24.17], [-4.69, 3.36, 23.98], [-3.84, 5.56, 21.95], [-4.48, 3.47, 21.8], [-0.96, 5.54, 21.66], [-4.31, 3.61, 19.63], [-0.7, 5.62, 19.49], [-2.71, 6.25, 19.24], [1.7, 3.16, 28.91], [1.1, 1.12, 28.96], [-3.68, 7.4, 28.66], [-7.1, 5.38, 26.64], [-3.59, 7.46, 26.54], [2.69, 3.99, 26.37], [-3.39, 7.55, 24.35], [2.9, 4.07, 24.17], [-6.07, 6.14, 23.98], [3.11, 4.13, 21.95], [-5.87, 6.22, 21.77], [-6.51, 4.14, 21.61], [-5.77, 6.31, 19.38], [-6.38, 4.2, 19.4], [-0.11, 0.69, 19.32], [0.31, 5.94, 28.91], [-0.28, 3.9, 28.96], [-0.9, 1.85, 28.66], [-0.17, 3.99, 26.64], [-0.81, 1.91, 26.54], [-2.86, 2.6, 26.37], [-0.61, 2.0, 24.35], [-2.65, 2.68, 24.17], [0.87, 4.75, 23.98], [-2.45, 2.76, 22.0], [1.07, 4.83, 21.82], [0.44, 2.73, 21.65], [1.24, 4.88, 19.65], [0.52, 2.78, 19.46], [-1.44, 3.5, 19.44]], "relaxed_positions_A": [[-2.08, 6.25, 6.88], [-4.16, 4.17, 6.96], [-4.16, 6.24, 8.9], [-2.08, 4.16, 8.9], [-2.08, 6.24, 8.89], [-2.08, 6.25, 10.97], [-4.16, 4.17, 10.97], [-4.16, 6.25, 13.04], [-2.11, 4.15, 13.06], [-2.09, 6.24, 13.04], [-2.07, 6.19, 15.11], [-4.25, 4.11, 15.07], [-4.19, 6.28, 16.95], [-2.53, 4.08, 17.15], [-2.17, 6.2, 17.17], [2.08, 2.08, 6.88], [-8.32, 4.17, 6.96], [0.0, 2.08, 8.9], [-6.24, 4.16, 8.9], [-6.24, 6.24, 8.89], [-6.24, 6.25, 10.97], [0.0, 0.0, 10.97], [0.0, 2.13, 13.04], [-6.25, 4.17, 13.02], [2.09, 2.1, 13.03], [2.07, 2.13, 15.1], [-8.26, 4.22, 15.07], [0.12, 2.52, 17.32], [-6.21, 4.17, 17.29], [-6.2, 6.28, 17.2], [-2.08, 2.08, 6.88], [0.0, 4.17, 6.96], [0.0, 6.24, 8.9], [2.08, 4.16, 8.9], [-2.08, 2.08, 8.89], [-2.08, 2.08, 10.97], [0.0, 4.17, 10.97], [-0.0, 6.21, 13.03], [2.1, 4.18, 13.06], [-2.08, 2.08, 13.1], [-2.1, 2.13, 15.24], [0.01, 4.19, 15.12], [-0.12, 5.88, 17.43], [2.36, 4.21, 17.06], [-1.93, 1.96, 17.88], [-5.21, 4.52, 28.97], [-1.64, 6.64, 29.02], [-2.26, 4.59, 28.72], [-1.52, 6.73, 26.7], [-2.17, 4.65, 26.59], [-4.21, 5.35, 26.42], [-1.97, 4.75, 24.4], [-4.01, 5.43, 24.22], [-4.65, 3.33, 24.04], [-3.81, 5.54, 22.01], [-4.45, 3.45, 21.85], [-0.92, 5.54, 21.72], [-4.27, 3.61, 19.68], [-0.67, 5.63, 19.54], [-2.67, 6.25, 19.29], [1.73, 3.13, 28.97], [1.14, 1.09, 29.02], [-3.65, 7.37, 28.72], [-7.07, 5.35, 26.7], [-3.56, 7.43, 26.59], [2.72, 3.96, 26.42], [-3.36, 7.52, 24.4], [2.93, 4.04, 24.22], [-6.04, 6.11, 24.04], [3.14, 4.12, 22.02], [-5.83, 6.21, 21.82], [-6.48, 4.13, 21.66], [-5.76, 6.3, 19.47], [-6.34, 4.19, 19.46], [-0.08, 0.65, 19.38], [0.34, 5.91, 28.97], [-0.25, 3.87, 29.02], [-0.87, 1.82, 28.72], [-0.14, 3.96, 26.7], [-0.78, 1.88, 26.59], [-2.83, 2.57, 26.42], [-0.58, 1.97, 24.4], [-2.62, 2.65, 24.22], [0.9, 4.72, 24.04], [-2.42, 2.74, 22.06], [1.1, 4.81, 21.87], [0.47, 2.72, 21.7], [1.27, 4.88, 19.69], [0.54, 2.77, 19.51], [-1.42, 3.52, 19.51]], "largest_force_eV_per_A": 0.047}, "run_times": ["structure search with the learned potential PET-MAD and D3 (90 atoms): 121 s on 16 vCPUs (AMD EPYC).", "r²SCAN+rVV10 relaxation of a slab in our DFT code, 5 runs (45 to 90 atoms): 49 to 265 s each on 16 vCPUs (Intel Xeon).", "r²SCAN+rVV10 single point of a slab in our DFT code, 5 runs (45 to 90 atoms): 39 to 292 s each on 16 vCPUs (Intel Xeon)."]}